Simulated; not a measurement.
{"formula": "BaYCuTe2Se", "space_group": "Cmcm", "property": "refractive index and optical absorption", "method": {"name": "r²SCAN+rVV10 by independent particles, moved to HSE06's gap, without excitons, local fields, phonons or spin–orbit coupling", "program": "dft", "known_error": "In our tests on 54 crystals with direct gaps over 1.2 eV, it missed the refractive index measured below the gap by 3% on average, while Abbe numbers were about a quarter too high, and absorption near the edge was often only half the measured."}, "notes": ["If p, d or f levels of Te form a band edge, spin–orbit coupling mixes them, which can brighten a weak or forbidden transition, though not one that parity forbids, and can shrink the spread between polarisations.", "The onsets share the error of HSE06's gap. In our tests on 80 compounds of Cu or Ag, HSE06 missed the measured gap by 0.35 eV on average, and was usually too narrow.", "Coordinates of k are in the reciprocal axes of the conventional cell.", "The remaining notes are on the crystal's structure and ground state.", "r²SCAN+rVV10 puts Cu's and Ag's filled d levels too high, so such a compound's gap is typically 0.6 to 1.1 eV too narrow, and can close.", "With spin–orbit coupling a gap in r²SCAN+rVV10 is usually too narrow, so it needn't be nearer the real one than the gap without."], "caution": "Some of these results are doubtful; see the notes after them.", "structure": {"cell": {"a": 4.327, "b": 14.663, "c": 10.849}, "sites": [["Ba", "4c", 0, 0.2693, 0.25], ["Y", "4a", 0, 0, 0], ["Cu", "4c", 0, 0.5293, 0.25], ["Te", "8f", 0, 0.3595, 0.5609], ["Se", "4c", 0, 0.9383, 0.25]], "relaxed_in": "r²SCAN+rVV10", "starting_structure": "a calculated one from the Open Quantum Materials Database"}, "values": {"refractive_index_at_long_wavelengths": 2.77, "electronic_permittivity": 7.66, "refractive_index_at_589_nm": 3.14, "refractive_index_at_589_nm_by_polarisation": {"along a": 3.14, "along b": 3.21, "along c": 3.08}, "birefringence_at_long_wavelengths": 0.053, "birefringence_at_589_nm": 0.13, "abbe_number": null, "onset_of_direct_absorption_at_1_per_μm_eV": 1.89, "onset_above_band_gap_eV": 0.62, "onset_of_direct_absorption_at_10_per_μm_eV": 2.97, "direct_absorption_at_589_nm_per_μm": 2.2, "efficiency_of_an_ideal_solar_cell_0.5_μm_thick_by_direct_absorption_percent": 15.4}, "ground_state": {"method": "r²SCAN+rVV10", "program": "dft", "energy_above_hull_meV_per_atom": 0, "magnetic_order": "none"}, "notes_on_the_results": {"notes": ["Every transition is moved up by 0.48 eV, which makes the least direct gap 1.73 eV, as in HSE06. The band gap in HSE06 is 1.27 eV, and without phonons nothing is absorbed between the two.", "The transition across r²SCAN+rVV10's least direct gap, at the zone-boundary point k = (0, 1, 0), is weak: its Kane energy 2|p|²/m is 0.11 eV, as a mean over polarisations (0.24 along a, 0.00 along b and 0.09 along c). That is summed over the 2 transitions within about 0.03 eV of the lowest. The first transition at that point whose mean Kane energy is 1 eV or more lies 1.29 eV higher.", "Some polarisation reaches 1 per μm at 1.77 eV, and at 2.43 eV all of them do, a spread of 0.66 eV. By axis, it is first reached at 1.77 eV along a, 2.01 eV along b and 2.43 eV along c.", "Up to 9 eV, the mean ε₂, smoothed, has peaks of 12 at 3.7 eV and 8.9 at 5.6 eV.", "Light of 589 nm lies above the direct gap, so the index there is the real part of a complex one, which we haven't tested and which can change fast with the wavelength. The mean index rises by 0.2068 from 656 to 486 nm, for an Abbe number of 10.4, which doesn't count, since the crystal absorbs at or near those wavelengths.", "Sunlight (AM1.5G) offers 36.7 mA/cm² above the band gap of 1.27 eV, of which a film 500 nm thick on a mirror, with no reflection at its front, absorbs 17.5 by direct transitions. With only the radiative loss of a perfect absorber with that gap, a film's efficiency would be 15.4%. With so indirect a gap a real film also absorbs with a phonon's help, as silicon does, and could be far more efficient.", "Spin–orbit coupling, which is left out, narrows the least direct gap by 0.15 eV, and may move the onsets by as much."]}, "run_times": {"this_property": ["HSE06 single point with band energies (12 atoms, 60 k-points, bands at 4 k-points): 46 s on 16 vCPUs (AMD EPYC).", "HSE06 single point (12 atoms, 60 k-points): 2.3 min on 16 vCPUs (AMD EPYC).", "r²SCAN+rVV10 single point with independent-particle optics, 2 runs (12 atoms, 120 k-points): 47 s (1 k-point for the optics, 40 empty bands) and 14 min (82 empty bands) on 4 vCPUs (AMD EPYC).", "Together these used 1.8 vCPU-hours."]}}